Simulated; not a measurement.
{"formula": "Zr6Co2Rh", "space_group": "Immm", "property": "plasma frequency and Fermi velocity", "method": {"name": "r²SCAN", "program": "The DFT code and BoltzTraP2 26.3.1", "known_error": "In our tests on 28 metals, its plasma frequencies missed the measured ones by 13% in the median and were mostly too high, most of all in the magnets Fe and FeSn, at 1.7 and 2.6 times the measured."}, "notes": ["BoltzTraP2 interpolated the bands from 729 irreducible k-points. The sums over the Fermi surface are at 300 K, without spin–orbit coupling. The plasma frequency is Drude's, unscreened. All electrons are taken to have one mean free path λ, which isn't calculated. Correlations that make electrons heavier are left out.", "The remaining notes are on the crystal's structure and ground state.", "r²SCAN puts the magnetic metals Cr, Fe and Co too low in energy beside many of their compounds, so one that has been made can seem unstable, most of all where that element is among its competing phases."], "values": {"plasma_frequency_eV": 1.96, "rms_fermi_velocity_1e5_m_per_s": 1.97, "resistivity_times_mean_free_path_1e-16_ohm_m2": 27.3, "lowest_plasma_frequency_eV": 1.66, "highest_plasma_frequency_eV": 2.29, "resistivity_times_mean_free_path_along_best_axis_1e-16_ohm_m2": 21.5, "resistivity_times_mean_free_path_along_worst_axis_1e-16_ohm_m2": 34.1}, "structure": {"cell": {"a": 8.322, "b": 8.772, "c": 9.397}, "sites": [["Zr", "8l", 0, 0.2982, 0.2181], ["Zr", "8m", 0.2101, 0, 0.1706], ["Zr", "8n", 0.3047, 0.3161, 0], ["Co", "4g", 0, 0.1475, 0], ["Co", "4i", 0, 0, 0.363], ["Rh", "2b", 0, 0.5, 0.5], ["Rh", "2d", 0.5, 0, 0.5]], "relaxed_in": "r²SCAN", "starting_structure": "a calculated one from the Alexandria database"}, "ground_state": {"method": "r²SCAN", "program": "dft", "energy_above_hull_meV_per_atom": 48, "magnetic_order": "none"}, "notes_on_the_results": {"notes": ["The plasma frequency is 2.29 eV along c, 1.87 along a and 1.66 along b, with a root mean square of 1.96. On their own k-mesh, these sums have 0.72 states per eV and atom at the Fermi level.", "The resistivity times λ is 21.5 × 10⁻¹⁶ Ω m² along c, 29.2 along a and 34.1 along b, with a harmonic mean of 27.3."]}, "run_times": {"this_property": ["r²SCAN single point with band energies, 7 runs (18 atoms, 5×5×5 k-mesh): from 14 s (bands at 46 k-points) to 81 s (bands at 729 k-points) on 16 vCPUs (AMD EPYC), summing to 5.0 min.", "BoltzTraP2, band interpolation and Boltzmann transport, 4 runs (18 atoms, 12 bands): from 5 s (125 irreducible k-points) to 6 s (729 irreducible k-points) on 4 vCPUs (AMD EPYC), summing to 23 s.", "Together these used 82 vCPU-minutes."]}}